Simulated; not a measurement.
{"formula": "Hf4FeCo", "space_group": "I422", "property": "orbital make-up of the electronic states", "method": {"name": "r²SCAN, with Löwdin's projections of the states", "program": "our DFT code", "known_error": "In our tests on 61 crystals, our DFT code and VASP agreed within 0.05 eV on a centre and 1 point on a share nine times in ten, but another choice of orbitals often changes a share by 10 to 60% of itself, and typically moves a centre by 0.1 eV, or by 0.3 for an early metal's d and 0.7 for a metal's p."}, "notes": ["Our DFT code projects the states on free atoms' orbitals, made orthogonal by Löwdin's method, and our own script averages over energy, so counts and shares are approximate.", "A shell's centre is the mean energy of the middle 80% of its filled states, over all its element's atoms, and its marks are the means around their 10% and 90% points. Its count includes its share of the bonds, so a formally empty shell has one too.", "Energies are from the Fermi level, and states are counted down to −12 eV, or −17 for Hf 5d. A shell may have gaps between its marks, so its centre is a mean and needn't be a level. Weight in a distant band can pull a mark far out, and the centre too.", "Densities of states are of both spins, and are converged to about 5%, except beside narrow peaks and in dips. Those at the Fermi level are averaged over about 0.1 eV, so beside a steep edge they take in its tail.", "The rest of the states lies in shells that aren't named, such as most elements' outer s, or in no orbital, as between the atoms. Most metals' empty p shells aren't projected on, so their neighbours' counts and shares take in part of that weight.", "These states are calculated without spin–orbit coupling, which would split Hf 5d.", "The remaining notes are on the crystal's structure and ground state.", "r²SCAN puts the magnetic metals Cr, Fe and Co too low in energy beside many of their compounds, so one that has been made can seem unstable, most of all where that element is among its competing phases.", "r²SCAN can give a metal moments that are too large, or that the real one lacks, and can choose the wrong order."], "caution": "The crystal's structure or ground state is in some doubt; see the notes after the results.", "structure": {"cell": {"a": 6.206, "c": 5.601}, "sites": [["Hf", "8j", 0.3228, 0.8228, 0.25], ["Fe", "2a", 0, 0, 0], ["Co", "2b", 0, 0, 0.5]], "relaxed_in": "r²SCAN", "starting_structure": "a calculated one from the Alexandria database"}, "values": {"filled_shells": {"Hf 5d": {"electrons_per_atom": 3.1, "centre_eV": -1.86, "lower_mark_eV": -3.8, "upper_mark_eV": -0.3}, "Fe 3d": {"electrons_per_atom": 6.9, "centre_eV": -1.74, "lower_mark_eV": -3.1, "upper_mark_eV": -0.6}, "Co 3d": {"electrons_per_atom": 7.8, "centre_eV": -2.06, "lower_mark_eV": -3.2, "upper_mark_eV": -0.9}}, "states_at_the_fermi_level_per_eV_per_atom": 0.74, "mean_states_per_eV_per_atom_in_ranges_from_the_fermi_level": {"−1.5 to 0 eV": 1.31, "−0.3 to 0 eV": 0.94, "0 to 0.3 eV": 0.72, "0 to 1.5 eV": 1.02}, "shares_at_the_fermi_level_percent": {"Hf 5d": 63, "Fe 3d": 14, "Co 3d": 10, "the rest": 14}, "states_at_the_fermi_level_per_eV_per_atom_of_its_element": {"Hf 5d": 0.7, "Fe 3d": 0.61, "Co 3d": 0.42}}, "ground_state": {"method": "r²SCAN", "program": "our DFT code", "energy_above_hull_meV_per_atom": 88, "magnetic_order": "antiferromagnetic"}, "notes_on_the_results": {"notes": ["Within 1.5 eV of the Fermi level the density of states, per eV and atom and averaged over about 0.1 eV, is highest (1.78) at −1.25 eV. It stays above half of that from −2.93 to −0.12 eV, which reaches beyond those 1.5 eV. Within 1.5 eV of the Fermi level it is lowest (0.69) at +0.20 eV.", "The remaining notes are on the crystal's structure and ground state.", "In its magnetic order, a distortion strains the crystal by up to 0.3%, which is averaged out in the structure that is given."]}, "run_times": {"this_property": ["Our DFT code, r²SCAN single point with density of states (12 atoms, 256 k-points, 1,568-point k-mesh for the density of states, spin-polarised): 3.1 min on 16 vCPUs (AMD EPYC)."]}}